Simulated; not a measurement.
{"formula": "Li2MgCr3(SO4)6", "space_group": "P1", "property": "relaxed structure and formation energy", "method": {"name": "r²SCAN+U (U = 1 eV on Cr)", "program": "dft", "known_error": "On oxides and halides with a U in our tests, it missed measured formation enthalpies by 0.03 eV per atom and volumes by 1% on average. Its competing phases and elements may have used any of our builds. Put on one zero, their energies agreed within 0.13 meV per atom in nine of ten, but about one magnetic run in fifty ended in another state."}, "notes": ["The hull is built from a list of measured and predicted phases of these elements, in the same method. Most of those were relaxed by a learned potential and then loosely by DFT, which in a few left the potential's cell as it was.", "The energies of the metals with a U, and of O₂, F₂ and Cl₂, each have a shift that is fitted to measured formation enthalpies.", "A label such as Li1 counts that element's sites, in the structure's order.", "In our tests on oxides, the gap in r²SCAN with a U missed measured ones by 0.5 eV on average, and was about as often too wide as too narrow.", "r²SCAN+U can choose the wrong magnetic order, or give one to a crystal that really has none."], "caution": "Some of these results are doubtful; see the notes after them.", "values": {"formation_energy_eV_per_atom": -1.899, "energy_above_hull_meV_per_atom": 41, "band_gap_eV": 0.35, "gap_is_direct": false, "least_direct_gap_eV": 0.36, "density_g_per_cm3": 2.85, "volume_Å3_per_atom": 12.45, "magnetic_order": "ferromagnetic", "kind_of_order_is_decided_in_this_method": false, "net_moment_μB_per_formula_unit": 10.0, "dimensions_of_bonding": 3, "is_polar": true, "nearest_neighbours_Å": {"S–O": 1.44, "Li–O": 1.9, "Cr–O": 1.95, "Mg–O": 1.99}, "neighbours": {"Li1": "5 O (4 at 1.90 to 2.03 and 1 at 2.74 Å) [2 more O at 3.00 to 3.04 Å]", "Li2": "5 O (4 at 1.94 to 1.99 and 1 at 2.67 Å) [1 more O at 2.91 Å]", "Mg": "6 O at 1.99 to 2.18 Å [MgO₆ octahedron, angles 78 to 98°]", "Cr1 and Cr3": "6 O at 1.95 to 2.02 Å [CrO₆ octahedron, angles 84 to 101°]", "Cr2": "6 O at 2.00 to 2.28 Å [CrO₆ octahedron, uneven bonds, angles 80 to 102°]", "S1, S2, S3, S4, S5 and S6": "4 O at 1.44 to 1.51 Å", "O1, O4, O7, O8, O11, O15, O16, O17, O18, O21, O22 and O24": "1 S at 1.44 to 1.49 Å and 1 Cr at 1.96 to 2.19 Å (S–O–Cr 134 to 159°)", "O2, O3, O5 and O10": "1 S at 1.47 to 1.49 Å, 1 Li at 1.96 to 2.03 Å and 1 Mg at 2.06 to 2.18 Å", "O6 and O20": "1 S at 1.51 Å, 1 Li at 1.97 to 2.00 Å and 1 Cr at 2.02 Å", "O9": "1 S at 1.46 Å, 1 Cr at 2.05 Å (S–O–Cr 140°) and 1 Li at 2.67 Å", "O12 and O13": "1 S at 1.45 to 1.46 Å and 1 Mg at 1.99 to 2.03 Å", "O14": "1 S at 1.48 Å, 2 Li at 1.94 and 2.74 Å and 1 Cr at 2.18 Å", "O19": "1 S at 1.47 Å, 1 Li at 1.90 Å and 1 Cr at 2.28 Å", "O23": "1 S at 1.48 Å and 1 Cr at 1.95 Å (S–O–Cr 138°)"}, "shortest_distances_of_other_pairs_Å": {"Li–S": 2.81, "Li–Mg": 2.93, "Li–Cr": 3.34}, "lowest_mixture_of_other_formulas": [{"formula": "Cr2(SO4)3", "space_group": "R-3", "share_of_atoms": 0.603, "formation_energy_eV_per_atom": -1.794}, {"formula": "Li2Mg2(SO4)3", "space_group": "Pbcn", "share_of_atoms": 0.264, "formation_energy_eV_per_atom": -2.192, "structure_is_from": "the Materials Project"}, {"formula": "Li2SO4", "space_group": "P2_1/c", "share_of_atoms": 0.097, "formation_energy_eV_per_atom": -2.128, "structure_is_from": "the Materials Project"}, {"formula": "Cr2O3", "space_group": "R-3c", "share_of_atoms": 0.031, "formation_energy_eV_per_atom": -2.375, "structure_is_from": "the Materials Project"}, {"formula": "S", "share_of_atoms": 0.005}], "energy_above_that_mixture_meV_per_atom": 41}, "structure": {"cell": {"a": 8.258, "b": 8.299, "c": 8.889, "alpha": 61.9, "beta": 63.3, "gamma": 60.44}, "sites": [["Li", "1a", 0.0029, 0.0002, 0.0017], ["Li", "1a", 0.4217, 0.3287, 0.0102], ["Mg", "1a", 0.4012, 0.7279, 0.9104], ["Cr", "1a", 0.0861, 0.4247, 0.8268], ["Cr", "1a", 0.5989, 0.9159, 0.3165], ["Cr", "1a", 0.8779, 0.218, 0.4455], ["S", "1a", 0.1831, 0.1215, 0.6301], ["S", "1a", 0.2705, 0.0375, 0.1287], ["S", "1a", 0.4898, 0.5137, 0.631], ["S", "1a", 0.7035, 0.3276, 0.1222], ["S", "1a", 0.7836, 0.8273, 0.6179], ["S", "1a", 1.0012, 0.6037, 0.1175], ["O", "1a", 0.1181, 0.0698, 0.2914], ["O", "1a", 0.1922, 0.9357, 0.7821], ["O", "1a", 0.2102, 0.5605, 0.0787], ["O", "1a", 0.2041, 0.2565, 0.6789], ["O", "1a", 0.2431, 0.915, 0.0717], ["O", "1a", 0.2635, 0.2322, 0.9832], ["O", "1a", 0.2858, 0.5424, 0.6658], ["O", "1a", 0.3326, 0.0914, 0.4686], ["O", "1a", 0.4636, 0.9512, 0.1527], ["O", "1a", 0.51, 0.5181, 0.7868], ["O", "1a", 0.5385, 0.6673, 0.471], ["O", "1a", 0.5864, 0.5322, 0.0613], ["O", "1a", 0.5892, 0.8632, 0.7428], ["O", "1a", 0.6176, 0.2004, 0.1335], ["O", "1a", 0.6194, 0.319, 0.6088], ["O", "1a", 0.7233, 0.2748, 0.2966], ["O", "1a", 0.7775, 0.8674, 0.4402], ["O", "1a", 0.871, 0.955, 0.6035], ["O", "1a", 0.8904, 0.8049, 0.1231], ["O", "1a", 0.9019, 0.2786, 0.9908], ["O", "1a", 0.9101, 0.6202, 0.678], ["O", "1a", 0.9345, 0.4666, 0.2899], ["O", "1a", 0.9648, 0.5923, 0.9744], ["O", "1a", 0.9855, 0.2085, 0.6077]], "relaxed_in": "r²SCAN+U (U = 1 eV on Cr)", "before_relaxation": {"source": "a calculated one from the Materials Project", "space_group": "P1", "cell": {"a": 8.392, "b": 8.453, "c": 8.961, "alpha": 62.41, "beta": 63.21, "gamma": 60.4}, "sites": [["Li", "1a", 0, 0, 0], ["Li", "1a", 0.4202, 0.3361, 0.0024], ["Mg", "1a", 0.4014, 0.7285, 0.9153], ["Cr", "1a", 0.0842, 0.4243, 0.8271], ["Cr", "1a", 0.5955, 0.9159, 0.3161], ["Cr", "1a", 0.8793, 0.2179, 0.4447], ["S", "1a", 0.1873, 0.119, 0.629], ["S", "1a", 0.2714, 0.0384, 0.128], ["S", "1a", 0.4888, 0.518, 0.63], ["S", "1a", 0.7007, 0.3262, 0.1222], ["S", "1a", 0.7812, 0.8271, 0.6254], ["S", "1a", 0.9972, 0.604, 0.1201], ["O", "1a", 0.1249, 0.0683, 0.2936], ["O", "1a", 0.199, 0.9369, 0.7804], ["O", "1a", 0.2039, 0.5672, 0.0765], ["O", "1a", 0.207, 0.2557, 0.6751], ["O", "1a", 0.2406, 0.9173, 0.0736], ["O", "1a", 0.2607, 0.2307, 0.985], ["O", "1a", 0.2872, 0.54, 0.6714], ["O", "1a", 0.335, 0.0885, 0.4677], ["O", "1a", 0.4653, 0.9537, 0.1456], ["O", "1a", 0.51, 0.5295, 0.7819], ["O", "1a", 0.5319, 0.6674, 0.4679], ["O", "1a", 0.5772, 0.5265, 0.0735], ["O", "1a", 0.5967, 0.8532, 0.7635], ["O", "1a", 0.6178, 0.2006, 0.1303], ["O", "1a", 0.6206, 0.3244, 0.6102], ["O", "1a", 0.7292, 0.267, 0.2938], ["O", "1a", 0.7595, 0.8698, 0.4545], ["O", "1a", 0.8671, 0.9571, 0.6051], ["O", "1a", 0.8839, 0.8024, 0.1285], ["O", "1a", 0.8948, 0.2846, 0.9841], ["O", "1a", 0.9166, 0.6249, 0.6712], ["O", "1a", 0.9357, 0.4671, 0.2917], ["O", "1a", 0.9593, 0.591, 0.9791], ["O", "1a", 0.9908, 0.2018, 0.6095]]}}, "notes_on_the_results": {"notes": ["DFT reaches this structure both by itself and after a learned potential has taken the relaxation's first steps. No distortion of lower symmetry was looked for, except any that an order of spins or orbitals brings, so the crystal may be unstable against one.", "Another state ties with parallel spins, which are shown by convention.", "The lowest orders that were compared lie within 1 meV per magnetic atom of each other, so in this method the crystal would order only below about 10 K, if at all, unless other pairs of spins couple more strongly.", "Through its 5 O, each Li shares edges with 1 Mg, 1 Cr and 1 S, and corners with 1 Li (Li–O–Li 125°), 1 Cr and 3 S. Through its 6 O, Mg shares edges with 2 Li, and corners with 6 S. Through its 6 O, Cr1 shares corners with 2 Li and 6 S. Through its 6 O, Cr2 shares edges with 2 Li, and corners with 6 S. Through its 6 O, Cr3 shares corners with 6 S. Through its 4 O, each S shares an edge with 0 to 1 Li, and corners with 0 to 2 Li, 1 Mg and 3 Cr.", "The formation energy is relative to bcc Li, hcp Mg, Cr's fitted energy, orthorhombic S₈ and O₂'s fitted energy.", "Another structure of this formula, one from the Materials Project in space group P1 too, lies 3 meV per atom below the crystal, which counts as a tie, and has nearly the same volume.", "The magnetic order is undecided, since the lowest states are too close to rank with confidence.", "Occupations of the d shells' natural orbitals, out of 1 for each spin, with U = 1 eV on Cr: Cr1, majority 0.98, 0.97 × 2, 0.29, 0.28 and minority 0.21 × 2, 0.09, 0.08, 0.07; Cr2, majority 0.98 × 3, 0.94, 0.18 and minority 0.13, 0.09, 0.05, 0.04, 0.03; Cr3, majority 0.97 × 3, 0.27 × 2 and minority 0.21, 0.20, 0.08 × 3.", "The electrons with a U may settle in several states, and this is the lowest that a search found in this cell.", "The band gap is indirect, from the zone-boundary point k = (0, 0.5, 0) to the zone-boundary point k = (0, 0.5, 0.5). Both edges of the gap belong to the majority spin. The least direct gap within one spin lies at the zone-boundary point k = (0, 0.5, 0). Here k is in the reciprocal axes of the conventional cell."]}, "run_times": {"relaxation_and_ground_state": ["The learned potential PET-OMat, first guess at the structure, which DFT may not use (36 atoms): 20 s on 4 vCPUs (AMD EPYC).", "r²SCAN+U single point, 48 runs (spin-polarised): from 11 s (36 atoms, 12 k-points, light settings) to 3.9 min (72 atoms, 24 k-points, light settings) on 16 vCPUs (Intel Xeon), summing to 67 min.", "r²SCAN+U search for the lowest filling of the orbitals, 3 runs (36 atoms, 8 k-points, spin-polarised, light settings): 74 s to 6.5 min each on 4 vCPUs (Intel Xeon), summing to 9.5 min.", "r²SCAN+U relaxation, 4 runs (spin-polarised): from 76 s (36 atoms, 3×3×3 k-mesh, 7 steps) to 6.5 min (36 atoms, 108 k-points, 11 steps) on 16 vCPUs (Intel Xeon), summing to 14 min.", "r²SCAN+U single point with band energies, 2 runs (36 atoms, 96 k-points, spin-polarised): 2.8 min (bands at 66 k-points) and 8.2 min (bands at 196 k-points) on 16 vCPUs (Intel Xeon).", "Together these used 25 vCPU-hours."]}}